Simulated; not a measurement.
{"formula": "SmRh2Si2", "space_group": "I4/mmm", "property": "plasma frequency and Fermi velocity", "method": {"name": "r²SCAN", "program": "Our DFT code and BoltzTraP2 26.3.1", "known_error": "In our tests on 28 metals, its plasma frequencies missed the measured ones by 13% in the median and were mostly too high, most of all in the magnets Fe and FeSn, at 1.7 and 2.6 times the measured."}, "notes": ["BoltzTraP2 interpolated the bands from 264 irreducible k-points. The sums over the Fermi surface are at 300 K, without spin–orbit coupling. The plasma frequency is Drude's, unscreened. All electrons are taken to have one mean free path λ, which isn't calculated. Correlations that make electrons heavier are left out.", "The remaining notes are on the crystal's structure and ground state.", "Sm is calculated as trivalent, with its 4f electrons held in the core, so their moment and levels are left out. Its PAW file is pslibrary's, regenerated with an added f projector that was set by agreement with VASP."], "structure": {"cell": {"a": 4.066, "c": 10.057}, "sites": [["Sm", "2a", 0, 0, 0], ["Rh", "4d", 0, 0.5, 0.25], ["Si", "4e", 0, 0, 0.3759]], "relaxed_in": "r²SCAN", "starting_structure": "a calculated one from the Materials Project"}, "values": {"plasma_frequency_eV": 4.32, "rms_fermi_velocity_1e5_m_per_s": 5.12, "resistivity_times_mean_free_path_1e-16_ohm_m2": 15.3, "lowest_plasma_frequency_eV": 3.74, "highest_plasma_frequency_eV": 5.29, "resistivity_times_mean_free_path_along_best_axis_1e-16_ohm_m2": 11.1, "resistivity_times_mean_free_path_along_worst_axis_1e-16_ohm_m2": 19.0}, "ground_state": {"method": "r²SCAN", "program": "our DFT code", "energy_above_hull_meV_per_atom": 0, "magnetic_order_without_4f_moments": "none"}, "notes_on_the_results": {"notes": ["The plasma frequency is 3.74 eV in the ab plane and 5.29 along c, with a root mean square of 4.32. On their own k-mesh, these sums have 0.45 states per eV and atom at the Fermi level.", "The resistivity times λ is 19.0 × 10⁻¹⁶ Ω m² in the ab plane and 11.1 along c, with a harmonic mean of 15.3."]}, "run_times": {"this_property": ["Our DFT code, r²SCAN single point with band energies, 3 runs (5 atoms, 512 k-points): from 11 s (bands at 89 k-points) to 16 s (bands at 320 k-points) on 4 vCPUs (AMD EPYC), summing to 40 s.", "BoltzTraP2, band interpolation and Boltzmann transport, 2 runs (5 atoms, 5 bands): 9 s (89 irreducible k-points) and 9 s (264 irreducible k-points) on 4 vCPUs (AMD EPYC).", "Together these used 3.9 vCPU-minutes."]}}